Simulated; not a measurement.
{"formula": "CsCa3Cu4Cl12", "space_group": "R32", "property": "orbital make-up of the electronic states", "method": {"name": "r²SCAN+U+rVV10 (U = 3 eV on Cu), with Löwdin's projections of the states", "program": "our DFT code", "known_error": "In our tests on eleven compounds of Cr to Ni, VASP's U, which acts on other orbitals than our DFT code's, gave the d states 1 to 9 points more of the valence edge, in one made the lowest empty state another band's, and moved the d states' centre up by up to 0.4 eV and the anion's p down by up to 0.6 in the five where those were compared, while another choice of orbitals often changes a share by 10 to 60% of itself."}, "notes": ["Our DFT code projects the states on free atoms' orbitals, made orthogonal by Löwdin's method, and our own script averages over energy, so counts and shares are approximate.", "A shell's centre is the mean energy of the middle 80% of its filled states, over all its element's atoms, and its marks are the means around their 10% and 90% points. Its count includes its share of the bonds, so a formally empty shell has one too.", "Energies are from the Fermi level, and states are counted down to −12 eV, or −17 for Cs 5p and Cl 3p. A shell may have gaps between its marks, so its centre is a mean and needn't be a level. Weight in a distant band can pull a mark far out, and the centre too.", "The U lowers the filled states of the shell that it acts on and raises the empty ones, so these figures depend on its size.", "Densities of states are of both spins, and are converged to about 5%, except beside narrow peaks and in dips. Those at the Fermi level are averaged over about 0.1 eV, so beside a steep edge they take in its tail.", "The empty d shell of Cs isn't projected on, though those of Ca, Sr and Ba are. So the other atoms' figures take in part of that weight, and can read up to about a fifth higher than they would beside one of those three.", "The rest of the states lies in shells that aren't named, such as most elements' outer s, or in no orbital, as between the atoms. Most metals' empty p shells aren't projected on, so their neighbours' counts and shares take in part of that weight.", "The empty d shell of Ca is projected on for the shares, and not for the counts.", "The d shell of Ca is wide enough to take in part of the neighbours' states, so its weight at the Fermi level can be too high.", "These states are calculated without spin–orbit coupling, which would split Cs 5p.", "The remaining notes are on the crystal's structure and ground state.", "r²SCAN+U+rVV10 can choose the wrong magnetic order, or give one to a crystal that really has none."], "caution": "The crystal's structure or ground state is in some doubt; see the notes after the results.", "structure": {"cell": {"a": 14.104, "c": 9.932}, "sites": [["Cs", "3a", 0, 0, 0], ["Ca", "9d", 0.5642, 0, 0], ["Cu", "3b", 0, 0, 0.5], ["Cu", "9e", 0.4259, 0, 0.5], ["Cl", "9e", 0.5871, 0, 0.5], ["Cl", "9e", 0.8418, 0, 0.5], ["Cl", "18f", 0.052, 0.2222, 0.1811]], "relaxed_in": "r²SCAN+U+rVV10 (U = 3 eV on Cu)", "starting_structure": "a calculated one from the Alexandria database"}, "values": {"filled_shells": {"Cs 5p": {"electrons_per_atom": 6.0, "centre_eV": -6.95, "lower_mark_eV": -7.0, "upper_mark_eV": -6.4}, "Cu 3d": {"electrons_per_atom": 9.7, "centre_eV": -1.88, "lower_mark_eV": -3.8, "upper_mark_eV": -0.6}, "Cl 3p": {"electrons_per_atom": 5.7, "centre_eV": -2.83, "lower_mark_eV": -4.3, "upper_mark_eV": -1.1}}, "states_at_the_fermi_level_per_eV_per_atom": 0.66, "mean_states_per_eV_per_atom_in_ranges_from_the_fermi_level": {"−1.5 to 0 eV": 1.04, "−0.3 to 0 eV": 0.33, "0 to 0.3 eV": 0.17, "0 to 1.5 eV": 0.033}, "shares_at_the_fermi_level_percent": {"Cu 3d": 66, "Cl 3p": 30, "Ca 3d": 1, "the rest": 3}, "states_at_the_fermi_level_per_eV_per_atom_of_its_element": {"Ca 3d": 0.055, "Cu 3d": 2.17, "Cl 3p": 0.33}}, "ground_state": {"method": "r²SCAN+U+rVV10", "program": "our DFT code", "energy_above_hull_meV_per_atom": 100, "magnetic_order": "ferromagnetic", "kind_of_order_is_decided_in_this_method": false}, "notes_on_the_results": {"notes": ["Within 1.5 eV of the Fermi level the density of states, per eV and atom and averaged over about 0.1 eV, is highest (2.03) at −1.05 eV. It stays above half of that from −1.73 to −0.78 eV, which reaches beyond those 1.5 eV. Within 1.5 eV of the Fermi level it is lowest (0.000) at the upper end of that range.", "The remaining notes are on the crystal's structure and ground state.", "The magnetic order is undecided, since the lowest states are too close to rank with confidence.", "The electrons with a U may settle in several states, and this is the lowest that a search found in this cell.", "The ground state's Fermi level lies less than 0.1 eV below a gap of about 3.8 eV, with 1 hole between them for every 20 atoms. A functional without exact exchange, or a high symmetry, can spread out a carrier that the real crystal traps.", "The crystal comes out as a metal with its U, which suits insulators: a U favours moments, and an order of charges or orbitals that would open a gap can be missed."]}, "run_times": {"this_property": ["Our DFT code, r²SCAN+U+rVV10 single point with density of states, 2 runs (20 atoms, 5×5×5 k-mesh, 9×9×9 k-mesh for the density of states, spin-polarised): 5.5 to 11 min each on 16 vCPUs (Intel Xeon).", "Of these, the runs added for the analysis of the shells (methods run: r²SCAN+U+rVV10) used 2.9 vCPU-hours.", "Of these, the runs added for the analysis of the Fermi level (methods run: r²SCAN+U+rVV10) used 87 vCPU-minutes.", "A calculation may also rest on runs that weren't added for it."]}}